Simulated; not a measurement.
{"material": "amorphous B₆₉H₂₄N₇ at 2.274 g/cm³", "family": "covalent amorphous films", "design": {"base": "B", "second": "H", "second_percent": 24, "third": "N", "third_percent": 7, "fourth": null, "fourth_percent": 0, "packing": 99}, "nominal_atomic_percent": {"B": 69.0, "H": 24.0, "N": 7.0}, "method": "One cell of this glass, which learned potentials quenched from the melt and DFT then relaxed. One cell's values scatter about the glass's. Springs hindered gas molecules from forming while it was hot, and where there is Si they also hinder any O from bonding to C or H. The density is an input. So fast a quench leaves far more dangling bonds than a real film has, and the composition may really crystallise or unmix. VASP then calculated the cells in r²SCAN+rVV10 at one k-point, without spin. A cell counts as relaxed if no force is over 0.15 eV/Å. A learned potential proposes how the ions follow a strain or a field, and directions in which it slides are pinned. That can leave one cell's modulus a fifth too high. The moduli are Voigt's averages, an upper bound. Neighbours are counted within 0.4 Å of the sum of their covalent radii but not across four-membered rings, and their means are over the atoms other than hydrogen. The mean bond length averages each kind of bond's median, and leaves out bonds to hydrogen. The formation energy is from the elements' crystals and molecules, whose runs had their own cutoff and k-meshes, with no correction. The electrons' responses are plain r²SCAN's. The spectrum is of independent electrons on a finer mesh, with the empty bands raised by HSE06's shift. The index is at 633 nm, from ε∞ in a finite field, with that spectrum's dispersion. A defect's absorption can pull a cell's index below √ε∞.", "check_against_measurements": {"summary": "Against measurements on deposited films, at their measured densities, this method's mean error, and its root-mean-square error in a change, were: Young's modulus 15% high and 31% (9 cases, and 4 with no value); index 31% high and 76% (10 cases, and 7 with no value); dielectric constant κ 4% low and 23% (13 cases, and 1 with no value). Over amorphous materials of all sorts, they were 1% high and 2% for 50 bond lengths, and 1% high and 13% for 53 coordination numbers. The index did no better than predicting no change. No formation energy or thermal conductivity was compared.", "properties": {"Young's modulus": {"bar": "missed, with an error in a change of 31%, against a bar of 22% and 143% for predicting no change", "least_change_taken_as_resolved": "37%"}, "dielectric constant κ": {"bar": "missed, with an error in a change of 23%, against a bar of 15% and 40% for predicting no change", "least_change_taken_as_resolved": "27%"}, "mean bond length": {"bar": "missed, with an error in a change of 2.7% among films, against a bar of 2% and 22% for predicting no change", "least_change_taken_as_resolved": "4%"}, "mean coordination number": {"bar": "missed, with an error in a change of 13% (15% among films), against a bar of 10% and 69% for predicting no change", "least_change_taken_as_resolved": "17%"}}, "failed": {"refractive index": "an error in a change of 76%, against a bar of 3.5% and 18% for predicting no change"}}, "caution": "Some of these results are doubtful; see the notes after them.", "atoms_in_the_cell": {"B": 83, "H": 29, "N": 8}, "density_g_per_cm3": 2.274, "youngs_modulus_gpa": 280.106, "mean_coordination": 5.824, "mean_bond_length_angstrom": 1.741, "formation_energy_ev_per_atom": 0.061, "pressure_gpa": 16.555, "bulk_modulus_gpa": 182.959, "shear_modulus_gpa": 112.507, "failures": [], "structure_from_the_learned_potential": {"cubic_cell_side_angstrom": 9.119, "positions_angstrom": {"B": [[2.397, 2.618, 8.019], [3.665, 4.134, 8.033], [3.519, 2.772, 6.895], [1.51, 4.753, 5.306], [7.131, 1.686, 0.448], [2.619, 3.664, 2.762], [1.262, 4.302, 3.631], [8.784, 7.425, 3.205], [4.334, 1.182, 0.886], [0.657, 7.163, 1.75], [5.613, 7.055, 8.934], [2.605, 0.547, 5.854], [2.032, 1.838, 4.782], [4.209, 3.366, 3.227], [6.322, 1.815, 3.536], [3.114, 6.977, 7.571], [3.416, 6.126, 1.204], [0.996, 0.465, 5.187], [4.564, 9.037, 1.898], [6.749, 6.167, 4.422], [2.922, 7.325, 0.128], [3.052, 0.829, 2.082], [3.507, 8.649, 3.235], [6.067, 5.485, 8.511], [6.457, 4.548, 4.766], [2.407, 7.449, 3.935], [6.691, 4.101, 1.966], [3.085, 1.13, 7.387], [1.917, 8.155, 5.462], [4.794, 1.644, 7.251], [5.886, 1.337, 1.749], [8.832, 1.261, 0.946], [4.796, 3.832, 4.824], [8.234, 3.592, 2.589], [7.39, 0.363, 1.639], [7.609, 3.825, 5.978], [4.334, 0.523, 8.405], [7.405, 8.38, 2.939], [3.229, 4.914, 5.422], [4.806, 2.077, 4.24], [4.735, 7.621, 2.657], [1.615, 8.107, 0.719], [4.449, 7.423, 0.91], [5.116, 5.659, 0.84], [6.336, 2.225, 6.717], [5.592, 2.918, 2.455], [3.974, 4.944, 3.825], [1.641, 0.661, 1.095], [3.638, 0.99, 4.569], [6.016, 1.952, 8.364], [4.27, 7.97, 8.431], [8.337, 2.977, 0.984], [6.81, 3.533, 3.501], [2.402, 3.308, 5.761], [9.088, 2.074, 2.523], [8.089, 7.685, 1.507], [6.641, 7.441, 5.429], [2.665, 5.615, 8.547], [3.701, 5.516, 6.921], [8.114, 8.954, 0.152], [7.788, 0.89, 3.286], [1.837, 8.579, 2.438], [2.399, 5.624, 4.055], [5.912, 3.845, 6.158], [0.628, 0.183, 8.976], [6.117, 7.633, 3.653], [3.487, 8.471, 4.942], [5.171, 4.745, 7.322], [8.492, 8.787, 4.243], [3.605, 4.588, 0.545], [0.903, 3.203, 4.917], [3.502, 6.327, 2.861], [5.119, 4.088, 8.953], [5.368, 6.062, 3.262], [1.374, 2.576, 3.347], [5.96, 2.899, 0.793], [0.949, 8.34, 3.943], [0.093, 7.637, 0.173], [4.863, 2.464, 5.86], [2.882, 1.355, 0.022], [7.966, 2.438, 3.873], [5.064, 6.615, 7.345], [3.059, 2.026, 3.297]], "H": [[7.625, 0.018, 6.124], [8.973, 3.784, 8.271], [8.212, 5.471, 3.092], [0.953, 6.022, 1.778], [8.535, 7.817, 6.143], [8.717, 4.916, 0.296], [8.659, 2.025, 5.821], [1.518, 5.351, 8.476], [1.284, 6.548, 6.707], [5.904, 8.417, 7.013], [6.573, 7.683, 8.979], [1.266, 2.883, 7.898], [0.822, 0.524, 7.868], [4.336, 7.907, 5.491], [0.16, 4.436, 2.885], [8.136, 4.495, 6.799], [7.551, 6.729, 1.108], [0.273, 0.697, 6.096], [8.996, 6.838, 8.439], [0.735, 5.287, 6.036], [7.237, 5.404, 8.483], [2.677, 2.821, 0.916], [8.832, 5.763, 4.528], [5.717, 8.406, 4.49], [7.497, 8.957, 8.27], [1.641, 4.053, 0.932], [6.748, 6.155, 1.801], [7.041, 1.404, 6.237], [1.314, 8.022, 7.405]], "N": [[6.02, 5.457, 2.01], [8.212, 6.163, 3.828], [7.87, 8.32, 5.556], [1.832, 7.407, 6.769], [8.566, 2.848, 5.225], [8.975, 3.952, 0.145], [5.875, 7.508, 6.568], [2.579, 3.792, 1.304]]}}, "structure_relaxed_by_dft": {"cubic_cell_side_angstrom": 9.119, "positions_angstrom": {"B": [[2.392, 2.564, 8.195], [3.713, 4.141, 8.056], [3.383, 2.808, 6.963], [1.468, 4.734, 5.294], [7.187, 1.69, 0.336], [2.616, 3.724, 2.792], [1.166, 4.241, 3.612], [8.764, 7.419, 3.2], [4.314, 1.135, 0.984], [0.702, 7.135, 1.79], [5.651, 7.085, 8.91], [2.567, 0.526, 5.89], [2.021, 1.837, 4.799], [4.257, 3.363, 3.164], [6.276, 1.827, 3.481], [3.101, 6.977, 7.547], [3.473, 6.133, 1.194], [0.964, 0.459, 5.202], [4.545, 8.977, 1.939], [6.737, 6.172, 4.398], [2.946, 7.346, 0.101], [3.041, 0.79, 2.098], [3.431, 8.48, 3.218], [6.096, 5.545, 8.468], [6.421, 4.534, 4.761], [2.387, 7.384, 3.979], [6.748, 4.133, 1.954], [3.057, 1.141, 7.434], [1.891, 8.12, 5.459], [4.744, 1.719, 7.298], [5.93, 1.369, 1.702], [8.843, 1.265, 0.872], [4.759, 3.844, 4.792], [8.276, 3.557, 2.596], [7.431, 0.376, 1.606], [7.544, 3.72, 5.97], [4.32, 0.566, 8.423], [7.403, 8.388, 2.929], [3.187, 4.917, 5.386], [4.77, 2.077, 4.209], [4.761, 7.591, 2.641], [1.641, 8.077, 0.765], [4.449, 7.451, 0.89], [5.172, 5.67, 0.801], [6.279, 2.228, 6.665], [5.613, 2.945, 2.321], [3.908, 4.914, 3.734], [1.563, 0.7, 1.19], [3.622, 1.019, 4.659], [6.078, 2.001, 8.32], [4.306, 8.022, 8.446], [8.234, 3.041, 0.895], [6.808, 3.537, 3.495], [2.398, 3.337, 5.768], [9.117, 1.992, 2.481], [8.137, 7.693, 1.509], [6.67, 7.388, 5.458], [2.694, 5.623, 8.559], [3.702, 5.559, 6.879], [8.164, 8.937, 0.135], [7.743, 0.871, 3.268], [1.785, 8.575, 2.473], [2.348, 5.598, 4.024], [5.842, 3.844, 6.127], [0.705, 0.14, 8.977], [6.121, 7.645, 3.653], [3.472, 8.476, 4.95], [5.145, 4.762, 7.299], [8.477, 8.786, 4.262], [3.616, 4.623, 0.561], [0.875, 3.15, 4.952], [3.548, 6.398, 2.879], [5.204, 4.128, 8.899], [5.396, 6.062, 3.239], [1.38, 2.523, 3.349], [6.233, 3.023, 0.704], [0.925, 8.364, 3.929], [0.123, 7.615, 0.188], [4.708, 2.479, 5.868], [2.878, 1.348, 0.147], [7.942, 2.381, 3.879], [5.043, 6.67, 7.337], [3.094, 2.002, 3.307]], "H": [[7.612, 9.099, 6.157], [9.011, 3.924, 8.259], [8.18, 5.465, 3.051], [1.016, 5.99, 1.826], [8.565, 7.803, 6.148], [8.729, 4.985, 0.342], [8.624, 1.932, 5.833], [1.548, 5.35, 8.499], [1.269, 6.503, 6.713], [5.973, 8.445, 7.022], [6.616, 7.708, 8.956], [1.285, 2.926, 8.136], [0.917, 0.453, 7.86], [4.313, 7.901, 5.509], [0.186, 4.454, 2.764], [8.077, 4.371, 6.814], [7.554, 6.756, 1.129], [0.262, 0.669, 6.138], [9.034, 6.817, 8.45], [0.689, 5.311, 5.997], [7.27, 5.473, 8.41], [2.72, 2.85, 0.956], [8.797, 5.724, 4.504], [5.687, 8.407, 4.476], [7.558, 8.924, 8.246], [1.631, 4.062, 0.936], [6.786, 6.194, 1.81], [6.881, 1.337, 6.148], [1.253, 7.983, 7.417]], "N": [[6.058, 5.485, 1.987], [8.19, 6.143, 3.8], [7.879, 8.295, 5.577], [1.781, 7.384, 6.777], [8.53, 2.758, 5.242], [8.995, 4.028, 0.146], [5.879, 7.548, 6.564], [2.573, 3.823, 1.327]]}}, "notes_on_the_results": {"known_limit": "A later test found that the cells of amorphous B₆₉H₂₄N₇ at 2.274 g/cm³ (a packing of 99) have partly unmixed. On average, B is 89% of the atoms in a cell's richer half and 50% in the other, where a random mix would give about 76% and 62%. The means over the cells may therefore depend on their size, and needn't be a uniform film's. "}, "run_times": ["melt and quenches on learned NEPs in LAMMPS, and an anneal on PET-MAD-S 1.6, 6 runs (120 to 122 atoms): 6,726 to 7,407 s each on 4 vCPUs (AMD EPYC).", "r²SCAN+rVV10 relaxation in VASP, 6 runs (120 to 122 atoms): 599 to 1,085 s each on 16 vCPUs (AMD EPYC, Intel Xeon).", "r²SCAN response to a field in VASP, with no result, 2 runs: 1,529 to 2,334 s each on 16 vCPUs (AMD EPYC).", "r²SCAN+rVV10 elastic constants in VASP, 6 runs (120 to 122 atoms): 883 to 1,505 s each on 16 vCPUs (AMD EPYC).", "HSE06 levels in VASP, 4 runs (120 to 122 atoms): 39 to 93 s each on 16 vCPUs (AMD EPYC, Intel Xeon).", "r²SCAN optical spectrum in VASP, 4 runs (120 to 122 atoms): 169 to 318 s each on 16 vCPUs (AMD EPYC, Intel Xeon).", "r²SCAN response to a field in VASP, 2 runs (120 to 122 atoms): 695 to 881 s each on 16 vCPUs (AMD EPYC).", "r²SCAN+rVV10 force constants in VASP, with no result: 676 s on 16 vCPUs (AMD EPYC).", "r²SCAN+rVV10 force constants in VASP (122 atoms): 1,094 s on 16 vCPUs (Intel Xeon)."]}